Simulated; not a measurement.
{"formula": "FrKSe5", "space_group": "Cm", "property": "relaxed structure and formation energy", "method": {"name": "r²SCAN+rVV10", "program": "dft", "known_error": "On compounds with a large volume per atom in our tests, it missed measured formation enthalpies by 0.06 eV per atom and volumes by 1.7% on average."}, "notes": ["The values with spin–orbit coupling rest on a further run, with no atom moved. All the others leave it out.", "The hull is built from a list of measured and predicted phases of these elements, in the same method. Most of those were relaxed by a learned potential and then loosely by DFT, which in a few left the potential's cell as it was.", "A label such as Se1 counts that element's sites, in the structure's order.", "The formation energy is relative to bcc Fr (a calculated form, as the solid has never been made), bcc K and trigonal Se.", "Our list of phases has no other structure of this formula, so none was compared.", "Nearly all the compounds of Fr from which the hull is built are copies of like elements' compounds, so a missing competing phase is likelier than usual.", "Francium has no stable isotope, so this crystal is radioactive.", "The gap in r²SCAN+rVV10 is typically 20 to 30% too narrow, by our tests."], "caution": "Some of these results are doubtful; see the notes after them.", "values": {"formation_energy_eV_per_atom": -0.672, "energy_above_hull_meV_per_atom": 30, "band_gap_eV": 1.17, "gap_is_direct": false, "least_direct_gap_eV": 1.32, "density_g_per_cm3": 4.84, "volume_Å3_per_atom": 32.2, "magnetic_order": "none", "formation_energy_with_spin_orbit_eV_per_atom": -0.673, "band_gap_with_spin_orbit_eV": 1.15, "least_direct_gap_with_spin_orbit_eV": 1.3, "dimensions_of_bonding": 3, "is_polar": true, "nearest_neighbours_Å": {"Se–Se": 2.37, "K–Se": 3.37, "Fr–Se": 3.56}, "neighbours": {"Fr": "11 Se at 3.56 to 4.15 Å and 1 K at 4.10 Å [2 more Se at 4.52 Å]", "K": "9 Se at 3.37 to 3.91 Å [2 more Se at 4.30 Å]", "Se1": "2 Se at 2.39 Å (103° apart), 1 K at 3.43 Å and 1 Fr at 3.56 Å", "Se2": "2 Se at 2.37 and 2.39 Å (105° apart), 2 Fr at 3.64 and 3.87 Å and 2 K at 3.65 and 3.91 Å", "Se3": "1 Se at 2.37 Å, 2 K at 3.37 and 3.39 Å and 3 Fr (1 at 3.70, 1 at 3.92 and 1 at 4.15 Å)"}, "lowest_mixture_of_other_formulas": [{"formula": "Fr2Se5", "space_group": "P2_12_12_1", "share_of_atoms": 0.5, "formation_energy_eV_per_atom": -0.707, "structure_is_by_analogy": true}, {"formula": "K2Se5", "space_group": "C2/m", "share_of_atoms": 0.5, "formation_energy_eV_per_atom": -0.697, "structure_is_from": "Alexandria"}], "energy_above_that_mixture_meV_per_atom": 30}, "structure": {"cell": {"a": 11.973, "b": 8.981, "c": 4.842, "beta": 120.01}, "sites": [["Fr", "2a", 0, 0, 0], ["K", "2a", 0.3679, 0, 0.7637], ["Se", "2a", 0.6621, 0, 0.4497], ["Se", "4b", 0.11, 0.2925, 0.6724], ["Se", "4b", 0.2969, 0.25, 0.1735]], "relaxed_in": "r²SCAN+rVV10", "before_relaxation": {"source": "a guess, made by putting other elements into another crystal's structure, with its cell estimated from like compounds, by learned potentials and a fit to DFT's volumes", "space_group": "Cm", "cell": {"a": 11.225, "b": 8.743, "c": 5.247, "beta": 115.76}, "sites": [["Fr", "2a", 0, 0, 0], ["K", "2a", 0.3669, 0, 0.7361], ["Se", "2a", 0.6789, 0, 0.3761], ["Se", "4b", 0.1066, 0.2818, 0.6298], ["Se", "4b", 0.2623, 0.2742, 0.1138]]}}, "notes_on_the_results": {"notes": ["DFT reaches this structure both by itself and after a learned potential has taken the relaxation's first steps. No distortion of lower symmetry was looked for, except any that an order of spins or orbitals brings, so the crystal may be unstable against one.", "The crystal's relaxation moved far from the starting structure.", "No moments survive from a start with parallel spins.", "The band gap is indirect, from Γ to the zone-boundary point k = (1, 0, 0). The least direct gap lies at the zone-boundary point k = (1, 0, −0.5). Here k is in the reciprocal axes of the conventional cell."]}, "run_times": {"relaxation_and_ground_state": ["The learned potential PET-MAD, first guess at the structure, which DFT may not use (7 atoms): 30 s on 4 vCPUs (AMD EPYC).", "r²SCAN+rVV10 single point, 4 runs (7 atoms): from 42 s (30 k-points) to 2.0 min (45 k-points, spin-polarised) on 4 vCPUs (Intel Xeon), summing to 5.7 min.", "r²SCAN+rVV10 relaxation, 4 runs (7 atoms): from 77 s (45 k-points, 2 steps) to 12 min (45 k-points, 23 steps) on 4 vCPUs (Intel Xeon), summing to 23 min.", "r²SCAN+rVV10 single point with band energies (7 atoms, 45 k-points, bands at 105 k-points): 10 s on 16 vCPUs (AMD EPYC).", "r²SCAN+rVV10 single point with band energies (7 atoms, 45 k-points, bands at 26 k-points): 59 s on 4 vCPUs (Intel Xeon).", "r²SCAN+rVV10+SOC single point with band energies (7 atoms, 30 k-points, bands at 10 k-points): 48 s on 16 vCPUs (Intel Xeon).", "Together these used 2.3 vCPU-hours."]}}